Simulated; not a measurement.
{"formula": "FeHfCl6", "space_group": "C2/c", "property": "magnetic ordering temperature, exchange couplings and magnons", "method": {"name": "r²SCAN+U+rVV10 (U = 2.5 eV on Fe) fit to collinear orders' energies, with a classical Monte Carlo", "program": "The DFT code and UppASD 6.0.2", "known_error": "On oxides and fluorides with a U it was mostly too low, and came within a quarter of the measured ordering temperature for 7 of 9 in our first test but only 1 of 11 in a second, where it gave 0.1 to 2 times the measured one, and it was far too high for a ferromagnetic iodide."}, "notes": ["These values belong to the calculated collinear order, which may well not be the real one, and another order would have others.", "The couplings are from the energies of collinear orders, with the relaxed crystal held. 15 runs were made, in cells of up to 32 atoms. The k-meshes have 12 to 24 points.", "The model leaves out anisotropy, which can hold a collinear order against a small gain.", "The Curie–Weiss temperature is much rougher than an ordering temperature, and can have the wrong sign where couplings compete.", "A coupling's neighbours are the number of such pairs that an atom of its first site has, on average.", "With the same couplings, quantum spins S would have mean-field and Curie–Weiss temperatures (S + 1)/S times as large as these classical ones.", "With a U the couplings and magnons may still be too strong. Classical spins order too low, which can hide that in the temperature.", "The values leave out spin–orbit coupling.", "The remaining notes are on the crystal's structure and ground state.", "The crystal's structure is within 0.1 Å of space group P-31c.", "In our tests on five chlorides and bromides, the gap in r²SCAN with a U was up to 1.5 eV too narrow.", "r²SCAN+U+rVV10 can choose the wrong magnetic order, or give one to a crystal that really has none.", "With a U, an order of the d orbitals can distort a crystal far more than it really does."], "caution": "Some of these results are doubtful; see the notes after them.", "structure": {"cell": {"a": 6.262, "b": 10.839, "c": 11.688, "beta": 90.21}, "sites": [["Fe", "4e", 0, 0.0005, 0.25], ["Hf", "4e", 0, 0.3363, 0.25], ["Cl", "8f", 0.1467, 0.1691, 0.3695], ["Cl", "8f", 0.1721, 0.4893, 0.3724], ["Cl", "8f", 0.1773, 0.1581, 0.8695]], "relaxed_in": "r²SCAN+U+rVV10 (U = 2.5 eV on Fe)", "starting_structure": "a measured one from the Crystallography Open Database"}, "values": {"neel_temperature_K": null, "mean_field_temperature_K": null, "curie_weiss_temperature_K": -2.3, "model_keeps_the_order": false, "magnon_bandwidth_meV": null, "mean_spins_with_what_they_induce_μB": {"Fe": 4.0}, "chief_couplings": [{"pair": "Fe–Fe", "distance_Å": 5.84, "neighbours": 2, "spins": "opposed", "J_meV": -0.01}, {"pair": "Fe–Fe", "distance_Å": 6.26, "neighbours": 2, "spins": "parallel", "J_meV": -0.08}, {"pair": "Fe–Fe", "distance_Å": 6.26, "neighbours": 4, "spins": "parallel", "J_meV": 0.0}, {"pair": "Fe–Fe", "distance_Å": 8.55, "neighbours": 6, "spins": "opposed", "J_meV": {"from": -0.09, "to": -0.06}}]}, "ground_state": {"method": "r²SCAN+U+rVV10", "program": "dft", "energy_above_hull_meV_per_atom": 0, "magnetic_order": "antiferromagnetic", "kind_of_order_is_decided_in_this_method": false}, "notes_on_the_results": {"notes": ["They are fitted to E = −Σ J e·e over pairs of unit vectors, so a positive J favours parallel spins. There are 6 couplings, out to 8.6 Å, which take in those of longer bonds. The fit misses the energies by 0.00 meV per spin, where those energies span 0.43 meV per spin.", "All of one atom's couplings add up to: Fe +0.26 meV. In such a sum each counts as positive where it favours this order. In the model, parallel spins lie 0.42 meV per spin above this order, with the structure held.", "Cooled in UppASD, the model ends in a spiral or canted state, 0.11 meV per spin below this order. That gain is 45.6% of the cooled state's energy. In that state the Fe–Fe pairs at 6.26 Å that are parallel in this order have a mean cosine of −0.20, and the Fe–Fe pairs at 8.55 Å that are opposed in this order have a mean cosine of −0.79.", "In a classical Monte Carlo (UppASD) the cooled state orders at 1.3 K, against 1.8 K in mean field. Since that state isn't the collinear order that was calculated, neither of its temperatures is given as a value. The order's stiffness depends on distant couplings, which stand in for all longer ones, so the Monte Carlo's figure is rough.", "The remaining notes are on the crystal's structure and ground state.", "The crystal's relaxation began in space group P-31c with 16 atoms in the primitive cell, and didn't keep that symmetry.", "The magnetic order is undecided, since the lowest states are too close to rank with confidence."]}, "run_times": {"this_property": ["r²SCAN+U+rVV10 single point, 2 runs (16 atoms, 24 k-points, spin-polarised): 21 to 28 s each on 4 vCPUs (AMD EPYC).", "r²SCAN+U+rVV10 single point, 13 runs (32 atoms, spin-polarised): from 15 s to 53 s (both of those: 12 k-points) on 16 vCPUs (AMD EPYC), summing to 6.3 min.", "UppASD, classical Heisenberg Monte Carlo temperature scan with the model's ground state (2 spins and 14 couplings per cell, supercells of some thousands of spins): 37 s on 16 vCPUs (AMD EPYC).", "Together these used 1.9 vCPU-hours."]}}